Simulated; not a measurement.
{"formula": "Li3CeCl7", "space_group": "Cm", "property": "spin–orbit splittings at the band edges", "method": {"name": "r²SCAN with spin–orbit coupling", "program": "dft", "known_error": "In our tests on 11 semiconductors with no atom heavier than tellurium, r²SCAN's split-off energies were typically 5% under the measured ones (in Carrier and Wei, arXiv:cond-mat/0403409), while its gaps are usually too narrow, and its spin splittings have had only one test against measurement (Sakano et al., arXiv:1205.3005)."}, "notes": ["The bands, and so the gap, were made self-consistent with spin–orbit coupling, with no atom moved.", "Coordinates of k are in the reciprocal axes of the conventional cell.", "The remaining notes are on the crystal's structure and ground state.", "The gap of a halide in r²SCAN+rVV10 is typically 25 to 35% too narrow, by our tests."], "caution": "Some of these results are doubtful; see the notes after them.", "structure": {"cell": {"a": 11.463, "b": 7.712, "c": 7.901, "beta": 130.17}, "sites": [["Li", "2a", 0, 0, 0], ["Li", "4b", 0.1183, 0.2256, 0.5731], ["Ce", "2a", 0.6008, 0, -0.0008], ["Cl", "2a", 0.3002, 0, 0.8067], ["Cl", "2a", 0.7222, 0, 0.7632], ["Cl", "2a", 0.9014, 0, 0.3081], ["Cl", "4b", 0.0055, 0.2162, 0.7572], ["Cl", "4b", 0.1212, 0.2574, 0.2633]], "relaxed_in": "r²SCAN+rVV10", "starting_structure": "a calculated one from the Alexandria database"}, "values": {"r²SCAN_gap_without_the_coupling_eV": 1.39, "r²SCAN_gap_with_the_coupling_eV": 1.28, "valence_top_at": "near k = (0, 0.13, 0.5)", "conduction_bottom_at": "near k = (1, 0, −0.17)", "valence_spin_splitting_meV": 6, "valence_spin_splitting_coefficient_α_eV_Å": "under 0.05", "conduction_spin_splitting_meV": 17, "conduction_spin_splitting_coefficient_α_eV_Å": 0.06}, "ground_state": {"method": "r²SCAN+rVV10", "program": "dft", "energy_above_hull_meV_per_atom": 58, "magnetic_order": "none"}, "notes_on_the_results": {"notes": ["r²SCAN's gap with the coupling, 1.28 eV, is well under HSE06's with spin–orbit coupling, 2.41, which can make the spin splittings many times too large.", "Without the coupling, the conduction edge at the zone-boundary point k = (1, 0, 0) has three levels within 119 meV. With it, the second pair of levels there lies 128 meV higher than the first, and the third 189 meV higher. The closest fit to one threefold level has a split-off energy of 119 meV. That doesn't count as a value, since they may be unrelated f levels of Ce.", "Without the coupling, the valence edge isn't a threefold level that lies clear of the other bands, so it gets no split-off energy.", "Spins at the valence edge: the band's two branches lie 6.1 meV apart. The edge lies 0.102 Å⁻¹ from the zone-boundary point k = (0, 0, 0.5), where time reversal makes them meet, and 1.8 meV higher than the band there. Near that point they have no splitting that is linear in k, or one with a coefficient under 0.05 eV Å. The fit gives about 0.033, which is too small to be resolved here.", "Spins at the conduction edge: the band's two branches lie 17 meV apart. The edge lies 0.173 Å⁻¹ from the zone-boundary point k = (1, 0, 0), where time reversal makes them meet, and 6.2 meV lower than the band there. Near that point they part by 2αk, with a linear coefficient α of 0.06 eV Å roughly along [1 0 3] and next to nothing across it. The spins keep mostly to one axis, along [0 1 0]. Their component along it makes up 98% of their squared length, with each direction of k weighted by its splitting squared. Rashba's pattern makes up 64% of the spins' squared length, with the same weights."]}, "run_times": {"this_property": ["r²SCAN single point, 2 runs (11 atoms): 14 s (32 k-points) and 27 s (160 k-points) on 4 vCPUs (Intel Xeon).", "r²SCAN single point with band energies, 2 runs (11 atoms, 32 k-points): 18 s (bands at 11 k-points) and 35 s (bands at 69 k-points) on 4 vCPUs (Intel Xeon).", "r²SCAN+SOC single point with band energies (11 atoms, 32 k-points, with a search for the band edges over many further k-points): 38 s on 16 vCPUs (Intel Xeon).", "Together these used 16 vCPU-minutes."]}}